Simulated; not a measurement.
{"formula": "Sr5Ca4", "space_group": "I4/mmm", "property": "plasma frequency and Fermi velocity", "method": {"name": "r²SCAN", "program": "The DFT code and BoltzTraP2 26.3.1", "known_error": "In our tests on 28 metals, its plasma frequencies missed the measured ones by 13% in the median and were mostly too high, most of all in the magnets Fe and FeSn, at 1.7 and 2.6 times the measured."}, "notes": ["BoltzTraP2 interpolated the bands from 828 irreducible k-points. The sums over the Fermi surface are at 300 K, without spin–orbit coupling. The plasma frequency is Drude's, unscreened. All electrons are taken to have one mean free path λ, which isn't calculated. Correlations that make electrons heavier are left out.", "These are the figures of the magnetic order that is given, and can change much with that order."], "caution": "The crystal's structure or ground state is in some doubt; see the notes after the results.", "values": {"plasma_frequency_eV": 3.05, "rms_fermi_velocity_1e5_m_per_s": 4.24, "resistivity_times_mean_free_path_1e-16_ohm_m2": 24.7, "lowest_plasma_frequency_eV": 3.0, "highest_plasma_frequency_eV": 3.15, "resistivity_times_mean_free_path_along_best_axis_1e-16_ohm_m2": 23.5, "resistivity_times_mean_free_path_along_worst_axis_1e-16_ohm_m2": 25.3}, "structure": {"cell": {"a": 12.41, "c": 5.884}, "sites": [["Sr", "2a", 0, 0, 0], ["Sr", "8h", 0.3309, 0.3309, 0], ["Ca", "8i", 0.3421, 0, 0]], "relaxed_in": "r²SCAN", "starting_structure": "a calculated one from the Alexandria database"}, "ground_state": {"method": "r²SCAN", "program": "dft", "energy_above_hull_meV_per_atom": 27, "magnetic_order": "ferromagnetic", "kind_of_order_is_decided_in_this_method": false}, "notes_on_the_results": {"notes": ["The plasma frequency is 3.00 eV in the ab plane and 3.15 along c, with a root mean square of 3.05.", "The resistivity times λ is 25.3 × 10⁻¹⁶ Ω m² in the ab plane and 23.5 along c, with a harmonic mean of 24.7.", "The mean plasma frequency is 2.16 eV for the majority spin and 2.16 eV for the minority spin, which add in squares. In these sums the two spins have 0.36 and 0.64 states per eV and atom, with root-mean-square velocities of 5.02 and 3.73 × 10⁵ m/s. With one relaxation time, the current's spin polarisation is 0%.", "The remaining notes are on the crystal's structure and ground state.", "The magnetic order is undecided, since the lowest states are too close to rank with confidence. DFT often gives a metal weak moments that the real one lacks, so this one's may not be real."]}, "run_times": {"this_property": ["r²SCAN single point with band energies, 9 runs (9 atoms, 192 k-points, spin-polarised): from 27 s (bands at 26 k-points) to 61 s (bands at 320 k-points) on 16 vCPUs (AMD EPYC), summing to 6.9 min.", "BoltzTraP2, band interpolation and Boltzmann transport, 5 runs (9 atoms, 19 bands): from 4 s (26 irreducible k-points) to 11 s (828 irreducible k-points) on 4 vCPUs (AMD EPYC), summing to 32 s.", "Together these used 1.9 vCPU-hours."]}}